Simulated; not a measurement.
{"formula": "BaLa2PdO5", "space_group": "P4/mbm", "property": "point defect", "of": {"defect": "Mg on La's site"}, "method": {"name": "HSE06 supercell at one k-point, with the atoms held where r²SCAN left them after a search in PBEsol, and corrected for its size", "program": "VASP 6.6.1, with our DFT code for the band gap and the permittivities, and pydefect 0.10.1 for the correction", "known_error": "Only two deep acceptors' levels were checked, which were 0.06 and 0.13 eV deeper than measured; it binds localised holes less deeply than our study in r²SCAN, by up to 2 eV in the widest gaps."}, "notes": ["Charges from +1 to −1 were calculated, in a supercell of 72 atoms whose images lie 11.4 Å apart. There, at one mean-value k-point, away from Γ, VASP relaxed eight defect structures with PBEsol, and then, with r²SCAN, the best at each charge that the defect held. A relaxation stops, often at its first step in the second functional, once it is predicted to gain under 4 meV more in the first or 8 meV in the second, and that gain is counted. One that runs out of steps may have up to 50 meV left. The size correction (after Kumagai and Oba) uses a static permittivity of 26 to 31 by axis.", "In such a compound of Pd, HSE06's gap may be too wide as well as too narrow, and the levels' depths err with it.", "The remaining notes are on the crystal's structure and ground state.", "In our tests on compounds of Rh, Ir, Pd, Pt or Au with oxygen or a halogen, the gap in r²SCAN was typically 30 to 50% narrower than HSE06's, which may itself be too wide."], "caution": "Some of these results are doubtful; see the notes after them.", "values": {"host_band_gap_eV": 4.27, "stable_charges": [0, -1], "further_charges_may_be_stable": true, "transition_levels": [{"charges": "0/-1", "above_valence_band_eV": 0.44, "below_conduction_band_eV": 3.83}]}, "structure": {"cell": {"a": 6.886, "c": 5.939}, "sites": [["Ba", "2a", 0, 0, 0], ["La", "4h", 0.1747, 0.6747, 0.5], ["Pd", "2d", 0, 0.5, 0], ["O", "2b", 0, 0, 0.5], ["O", "8k", 0.3581, 0.8581, 0.2448]], "relaxed_in": "r²SCAN", "starting_structure": "a calculated one from the Open Quantum Materials Database"}, "ground_state": {"method": "r²SCAN", "program": "our DFT code", "energy_above_hull_meV_per_atom": 0, "magnetic_order": "none"}, "notes_on_the_results": {"notes": ["VASP then ran HSE06 on two of the defect's structures and on the perfect cell, with the atoms held. Those are the states that were stable in r²SCAN or might become so, and the hybrid hasn't tested any other charge. The valence-band top is the perfect cell's highest level, moved by r²SCAN's step from its k-point to the true top, and the gap of 4.3 eV is HSE06's by our DFT code.", "As the Fermi level rises through the gap, the defect's charge goes from 0 to −1. (0/−1) lies 0.44 eV above the valence-band top and 3.83 eV below the conduction-band bottom. No positive state was found to be stable in the gap (but no starting structure put a second hole into the first one's distortion).", "Counting from the valence-band top, the study from r²SCAN's energies, in the same gap, has (0/−1) at 0.67 eV. That study's energy at a charge of 0 isn't plain r²SCAN's, whose self-interaction tends to spread a carrier. The trapped hole's energy is taken from its orbital, as calculated in the same structure without that carrier.", "At a charge of −1, it has 5 O at 2.03 to 2.33 Å, where La had 8 O at 2.34 to 2.67 Å (of which 3 O are now 3.17 to 3.34 Å away), and lies 0.6 Å off the site. At a charge of 0, with one unpaired electron and 90% of the atoms' spin on one Pd and two O, it has 5 O at 2.02 to 2.30 Å, where La had 8 O at 2.34 to 2.67 Å (of which 3 O are now 3.18 to 3.37 Å away), and lies 0.6 Å off the site.", "With self-interaction taken out, the study in r²SCAN traps a hole 0.67 eV from the valence-band top, at a charge of 0. Methods can differ by half an eV or more on such a carrier, even on one structure.", "Places off the site weren't searched at a charge of −1, and so small an ion may lie lower at one. Only the nearest neighbours are listed, so longer bonds may be left out."]}, "run_times": {"this_property": ["Our DFT code, r²SCAN single point (18 atoms, 36 k-points): 6 s on 4 vCPUs (AMD EPYC).", "Our DFT code, HSE06 single point with band energies (18 atoms, 36 k-points, bands at 4 k-points): 97 s on 16 vCPUs (AMD EPYC).", "Our DFT code, r²SCAN single point with band energies (18 atoms, 5×5×5 k-mesh, bands at 4 k-points): 9 s on 4 vCPUs (AMD EPYC).", "Our DFT code, r²SCAN DFPT Γ-point phonons, permittivity and Born charges with their ground state (18 atoms, 48 k-points, further k-points of its own for the field's response): 34 s on 16 vCPUs (AMD EPYC).", "pydefect, finite-size charge corrections, 17 runs: 2 to 4 s each on 4 vCPUs, summing to 50 s.", "Its runs, timed or not, include those on the perfect crystal, and the semilocal search for the defect's structures."]}}